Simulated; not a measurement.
{"formula": "ZnS", "space_group": "P3m1", "property": "surface energy and band edges", "of": {"face": "(1 1 -2 1)", "terminations": ["ZnS, with ZnS at 0.24 Å beneath it as cut", "ZnS, with ZnS at 0.24 Å beneath it as cut"], "pattern": "2 of 2 that end so"}, "method": {"name": "r²SCAN on a slab", "program": "dft"}, "notes": ["The cut breaks 10.3 Zn–S (2.33 Å) bonds per nm², for the two new faces together.", "The slab's two sides end in the same planes, but their atoms may lie differently, so its energy and stress are their means, and any pair of numbers has one for each.", "The slab is bare and stoichiometric. A learned potential (PET-OMat) chose its cut.", "The remaining notes are on the crystal's structure and ground state.", "The gap in r²SCAN is typically 20 to 30% too narrow, by our tests."], "caution": "Some of these results are doubtful; see the notes after them.", "values": {"mean_surface_energy_J_per_m2": null, "ionisation_energy_eV": null, "electron_affinity_eV": null}, "structure": {"cell": {"a": 3.809, "c": 24.933}, "sites": [["Zn", "1a", 0, 0, 0], ["Zn", "1a", 0, 0, 0.2502], ["Zn", "1a", 0, 0, 0.5004], ["Zn", "1b", "1/3", "2/3", 0.125], ["Zn", "1b", "1/3", "2/3", 0.3754], ["Zn", "1b", "1/3", "2/3", 0.7502], ["Zn", "1c", "2/3", "1/3", 0.6252], ["Zn", "1c", "2/3", "1/3", 0.8752], ["S", "1a", 0, 0, 0.0936], ["S", "1a", 0, 0, 0.3439], ["S", "1a", 0, 0, 0.594], ["S", "1b", "1/3", "2/3", 0.2187], ["S", "1b", "1/3", "2/3", 0.4691], ["S", "1b", "1/3", "2/3", 0.8439], ["S", "1c", "2/3", "1/3", 0.7188], ["S", "1c", "2/3", "1/3", 0.9688]], "relaxed_in": "r²SCAN", "starting_structure": "a calculated one from the Materials Project", "slab": {"atoms": 144, "thickness_A": 17.1, "surface_cell": {"a": 6.6, "b": 25.22, "gamma": 82.5}}}, "ground_state": {"method": "r²SCAN", "program": "dft", "energy_above_hull_meV_per_atom": 0, "magnetic_order": "none"}, "notes_on_the_results": {"notes": ["As cut, the slab has an electric field inside, from a polar cut or from charge that passes between its sides, and it wasn't relaxed. Another termination of this face needn't have one. Such a field tilts a slab's levels, and makes its energy depend on its thickness. So its figures are unreliable, and none is given as a value."], "on_the_method": {"known_error": "None applies, since it gives no value."}}, "run_times": {"this_property": ["The learned potential PET-OMat, first guess at the structure, which DFT may not use (16 atoms): 10 s on 4 vCPUs (AMD EPYC).", "The learned potential PET-OMat, screening and relaxations of candidate slabs, 5 runs: from 40 s (at most 128 atoms, 1 face) to 6.7 min (at most 128 atoms, 14 faces) on 16 vCPUs, summing to 12 min.", "r²SCAN relaxation in a fixed cell, 7 runs (cell with vacuum): from 31 s (96 atoms, 3 k-points, 3 steps) to 3.0 min (96 atoms, 20 k-points, 3 steps) on 16 vCPUs (AMD EPYC), summing to 9.0 min.", "r²SCAN single point, 22 runs: from 22 s (96 atoms, 2 k-points, cell with vacuum) to 21 min (144 atoms, 27 k-points, cell with vacuum) on 16 vCPUs, summing to 94 min.", "r²SCAN single point, 5 runs (16 atoms): from 19 s (48 k-points) to 66 s (176 k-points) on 4 vCPUs (AMD EPYC), summing to 2.6 min.", "r²SCAN single point with band energies, 3 runs (cell with vacuum): from 3.5 min (96 atoms, 16 k-points, bands at 15 k-points) to 5.5 min (96 atoms, 45 k-points, bands at 15 k-points) on 16 vCPUs (AMD EPYC), summing to 14 min.", "r²SCAN single point with band energies (16 atoms, 36 k-points, bands at 1 k-point): 10 s on 4 vCPUs (AMD EPYC).", "HSE06 single point, 4 runs: from 18 s (16 atoms, 36 k-points) to 4.4 min (64 atoms, 6 k-points, cell with vacuum) on 16 vCPUs (AMD EPYC), summing to 10 min.", "Together these used 37 vCPU-hours.", "These runs were for 7 cuts of its faces together."]}}